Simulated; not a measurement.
{"formula": "Sr2Cu2HfS5", "space_group": "C2/m", "property": "lattice thermal conductivity", "of": {"temperature_K": 300}, "method": {"name": "the phonons' Boltzmann equation with three-phonon, four-phonon and isotope scattering, and wave-like tunnelling between branches, on forces from r²SCAN", "program": "The DFT code, phono3py 4.13 and FourPhonon 1.3, with our own scripts for the force constants", "known_error": "In our test of r²SCAN near 300 K on 7 crystals with such strongly damped phonons, it was typically a factor of 1.4 from the measured value, and mostly too low."}, "notes": ["The crystal is taken as perfectly ordered, and any mixing of its elements on one kind of site, as in a solid solution, would usually lower the conductivity, and greatly if their masses differ widely.", "The conductivity is a mean over directions, for the perfect lattice as it is at 0 K, whether or not that survives to this temperature.", "The force constants were fitted to the forces in 142 randomly displaced supercells, with Born charges found by perturbation theory with r²SCAN.", "The strongest bonds set the cubic forces' share, which says little of a loosely held atom.", "The carriers' medians are weighted by the heat that each mode carries, and that of the free path needn't be the product of the other two. These medians follow whichever modes still carry the heat, so more scattering can raise them.", "The carriers' speed along a direction is only its part that way, and the figures that name no direction are of the mean.", "Branches are counted from the lowest at each wavevector.", "The phonons' mesh has 1,050 wavevectors, and a listed mode's share of the heat is that of all its equivalent wavevectors together. The modes nearest Γ also stand for the longer waves that the mesh misses, so their shares, and those of the lowest frequencies, depend on the mesh.", "Tunnelling between branches is in the conductivity, and is left out of the shares of the heat and of the medians.", "An element's sites are numbered in the order in which the structure lists them.", "Wavevectors q are in the reciprocal axes of the conventional cell.", "The values leave out spin–orbit coupling.", "The remaining notes are on the crystal's structure and ground state.", "r²SCAN puts Cu's and Ag's filled d levels too high, so such a compound's gap is typically 0.6 to 1.1 eV too narrow, and can close."], "caution": "Some of these results are doubtful; see the notes after them.", "structure": {"cell": {"a": 13.05, "b": 3.863, "c": 9.147, "beta": 116.62}, "sites": [["Sr", "4i", 0.1737, 0, 0.7039], ["Cu", "4i", 0.4434, 0, 0.7055], ["Hf", "2a", 0, 0, 0], ["S", "2d", 0, 0.5, 0.5], ["S", "4i", 0.1532, 0, 0.2974], ["S", "4i", 0.3863, 0, 0.0558]], "relaxed_in": "r²SCAN", "starting_structure": "a calculated one, made by putting other elements into a structure from the Materials Project or the Crystallography Open Database and relaxing it with the learned potential PET-OMat"}, "values": {"conductivity_W_per_m_K": 1.7, "conductivity_by_axis_W_per_m_K": {"a": 1.2, "b": 2.9, "c": 1.1}, "isotopically_pure_conductivity_W_per_m_K": 1.8, "conductivity_in_100_nm_grains_W_per_m_K": 1.4, "conductivity_by_axis_within_one_100_nm_grain_W_per_m_K": {"a": 0.94, "b": 2.5, "c": 0.81}, "frequency_below_which_heat_is_carried_in_100_nm_grains_cm-1": {"50%": 59, "90%": 127}, "percent_of_heat_by_the_lowest_three_branches_in_100_nm_grains": 53, "lattice_thermal_diffusivity_mm2_per_s": 0.93, "isochoric_heat_capacity_MJ_per_m3_K": 1.87, "heat_carriers": {"median_free_path_nm": 12, "median_speed_km_per_s": 2.1, "median_lifetime_ps": 6.1, "percent_of_heat_capacity_that_carries_half_the_heat": 1.2}, "heat_carriers_along_the_best_direction": {"median_speed_km_per_s": 1.7, "median_lifetime_ps": 4.7, "percent_of_heat_capacity_that_carries_half_the_heat": 1.7}, "heat_carriers_along_the_worst_direction": {"median_speed_km_per_s": 1.6, "median_lifetime_ps": 11, "percent_of_heat_capacity_that_carries_half_the_heat": 0.19}, "frequency_below_which_heat_is_carried_cm-1": {"50%": 46, "90%": 112}, "percent_of_heat_by_frequency_cm-1": {"0 to 20": 10, "20 to 40": 35, "40 to 60": 15, "60 to 80": 18, "80 to 100": 10, "100 to 120": 4, "120 to 140": 2, "140 to 160": 2, "over 160": 5}, "percent_of_heat_by_branch": {"1": 18, "2": 22, "3": 22, "4": 8, "5": 6, "6": 5, "7 to 30": 19}, "modes_that_carry_the_most_heat": [{"branch": 3, "at": "q = (0, 0, 1/7)", "equivalent_wavevectors": 2, "frequency_cm-1": 24, "speed_km_per_s": 4.0, "lifetime_ps": 34, "percent_of_heat": 2.4}, {"branch": 3, "at": "q = (0, 1/15, 0)", "equivalent_wavevectors": 2, "frequency_cm-1": 30, "speed_km_per_s": 5.1, "lifetime_ps": 18, "percent_of_heat": 2.3}, {"branch": 2, "at": "q = (1/5, 1/15, −1/7)", "equivalent_wavevectors": 4, "frequency_cm-1": 23, "speed_km_per_s": 2.7, "lifetime_ps": 37, "percent_of_heat": 2.1}, {"branch": 3, "at": "q = (1/5, 0, −1/7)", "equivalent_wavevectors": 2, "frequency_cm-1": 27, "speed_km_per_s": 4.3, "lifetime_ps": 22, "percent_of_heat": 1.9}, {"branch": 3, "at": "q = (1/5, 0, 0)", "equivalent_wavevectors": 2, "frequency_cm-1": 25, "speed_km_per_s": 4.2, "lifetime_ps": 24, "percent_of_heat": 1.9}, {"branch": 3, "at": "q = (0, 1/15, 1/7)", "equivalent_wavevectors": 4, "frequency_cm-1": 36, "speed_km_per_s": 4.4, "lifetime_ps": 11, "percent_of_heat": 1.7}, {"branch": 2, "at": "q = (1/5, 1/15, 0)", "equivalent_wavevectors": 4, "frequency_cm-1": 22, "speed_km_per_s": 2.6, "lifetime_ps": 30, "percent_of_heat": 1.6}, {"branch": 2, "at": "q = (0, 1/15, 0)", "equivalent_wavevectors": 2, "frequency_cm-1": 17, "speed_km_per_s": 3.0, "lifetime_ps": 36, "percent_of_heat": 1.6}], "heat_capacity_weighted_anharmonic_linewidth_percent_of_frequency": 4.3, "cubic_forces_at_classical_thermal_displacements_percent_of_harmonic": 22, "four_phonon_percent_of_heat_carrying_phonons_scattering": 14, "tunnelling_percent_of_conductivity": 12}, "ground_state": {"method": "r²SCAN", "program": "dft", "energy_above_hull_meV_per_atom": 0, "magnetic_order": "none"}, "notes_on_the_results": {"notes": ["The conductivity would be 17% higher without four-phonon scattering, and 3% lower in the relaxation-time approximation.", "Our own correction for the longest sound waves, which phono3py's mesh samples poorly, gives 11% of the conductivity.", "The grains' walls are taken to scatter every phonon. The conductivity in grains includes 0.21 W/(m K) of tunnelling, which was calculated again with the walls' scattering added to the modes' widths. The values by axis within one grain include tunnelling.", "Tunnelling isn't calculated again for the mean values without four-phonon scattering and with one isotope of each element, but is held at 0.21 W/(m K).", "By the fitted force constants, the lowest optical mode at Γ is 48 cm⁻¹, moving the atoms mostly along b, with 63% of its kinetic energy on Hf, 20% on Cu and 11% on Sr; and the lowest mode of the waves that double the cell, at q = (0, 0, 1/2), is 36 cm⁻¹, moving the atoms mostly along b, with 82% of its kinetic energy on Hf and 13% on S (11% on S3). Under 40 cm⁻¹ the fit can be off by tens of cm⁻¹, and can hide a weak instability. A mode can be low because its atoms are heavy, so these shares needn't show which atom is held most loosely.", "At 300 K its phonons are strongly damped. Heat then also shifts their frequencies, which is left out, and can change the value by a third or more.", "A separate calculation of its harmonic spectrum, by frozen waves, found no imaginary mode at its own wavevectors."]}, "run_times": {"this_property": ["Drawing of randomly displaced supercells: 2 s on 4 vCPUs (AMD EPYC).", "r²SCAN single point, 146 runs: from 13 s (40 atoms, 24 k-points) to 60 s (50 atoms, 40 k-points) on 16 vCPUs, summing to 60 min.", "r²SCAN DFPT permittivity and Born charges with their ground state (10 atoms, 200 k-points, further k-points of its own for the field's response): 2.1 min on 16 vCPUs (AMD EPYC).", "phono3py and FourPhonon, phonon Boltzmann transport with three-phonon scattering and randomly sampled four-phonon processes, after a fit of force constants to given forces (10 atoms, 1,050 three-phonon q-points): 6.3 min on 16 vCPUs (Intel Xeon).", "Together these used 18 vCPU-hours."]}}